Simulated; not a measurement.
{"formula": "MgZnSn", "space_group": "P6_3mc", "property": "electric field gradients and quadrupole couplings", "method": {"name": "r²SCAN", "program": "dft", "known_error": "In our tests on 74 crystals, 83 quadrupole couplings of various elements lay typically 10% from the measured ones, and within 25% four times in five, though small ones can be far off."}, "notes": ["The gradients are for atoms at rest. Vzz is the tensor's principal value of largest size. A coupling is the size of eQVzz/h, for the isotope's tabulated quadrupole moment Q (Stone, IAEA, INDC(NDS)-0833, 2021).", "Spin–orbit coupling is left out, which can move the gradients at and beside Sn. In our tests it moved some heavy elements' by next to nothing, and Bi's in Bi₂Se₃ by over half.", "The remaining notes are on the crystal's structure and ground state.", "r²SCAN puts grey tin, the reference for Sn, about 0.1 eV per atom too far below white tin, the metal (against the real difference in Mehl et al., arXiv:2010.07168). So a metal's formation energy can be about 0.1 eV too high for each Sn atom, as our fit to measured intermetallics also finds, with a wide scatter. That changes its energy above the hull only where elemental Sn is a competing phase."], "caution": "Some of these results are doubtful; see the notes after them.", "values": {"sites": {"Mg": {"Vzz_1e21_V_per_m2": 0.47, "asymmetry": 0.0, "isotope": "25Mg", "quadrupole_coupling_size_MHz": 2.28, "highest_NQR_line_MHz": 0.684}, "Zn": {"Vzz_1e21_V_per_m2": 1.73, "asymmetry": 0.0, "Vzz_axis": "along c (towards a neighbouring Sn)", "isotope": "67Zn", "quadrupole_coupling_size_MHz": 5.09, "highest_NQR_line_MHz": 1.53}, "Sn": {"Vzz_1e21_V_per_m2": 4.2, "asymmetry": 0.0}}}, "structure": {"cell": {"a": 4.465, "c": 7.341}, "sites": [["Mg", "2a", 0, 0, 0], ["Zn", "2b", "1/3", "2/3", 0.1531], ["Sn", "2b", "1/3", "2/3", 0.7715]], "relaxed_in": "r²SCAN", "starting_structure": "a guess, made by putting other elements into another crystal's structure, and relaxing or resizing it with learned potentials"}, "ground_state": {"method": "r²SCAN", "program": "dft", "energy_above_hull_meV_per_atom": 64, "magnetic_order": "none"}, "notes_on_the_results": {"notes": ["At Mg and Sn, a coarser mesh of k-points may change the gradient by up to a quarter, or by 0.04 × 10²¹ V/m² where it is small.", "The remaining notes are on the crystal's structure and ground state.", "Another structure of this formula, one from Alexandria in space group F-43m, lies 41 meV per atom below the crystal."]}, "run_times": {"this_property": ["r²SCAN single point with electric field gradients, 2 runs (6 atoms): 46 s (1,764 k-points) and 76 s (3,564 k-points) on 4 vCPUs (Intel Xeon)."]}}